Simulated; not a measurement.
{"formula": "Sc6ZnAl3", "space_group": "P2_1/m", "property": "magnetic moments under pressure", "method": {"name": "r²SCAN, from cells of slightly less and more volume with the shape and atoms relaxed, at 0 K", "program": "dft", "known_error": "In our tests of r²SCAN on three strongly magnetic metals, the net moment's fall with pressure was within 12% of the measured one in two of them, but three times too small in YFe₂, and in 29 crystals whose d ln m/d ln V was 1 or more, another meta-GGA found no magnetic order in half, and typically differed by a factor of two in the rest."}, "caution": "The crystal's structure or ground state is in some doubt; see the notes after the results.", "structure": {"cell": {"a": 8.352, "b": 4.831, "c": 10.615, "beta": 109.07}, "sites": [["Sc", "2e", 0.0385, 0.25, 0.4188], ["Sc", "2e", 0.2559, 0.25, 0.0027], ["Sc", "2e", 0.3607, 0.25, 0.3334], ["Sc", "2e", 0.4012, 0.25, 0.6281], ["Sc", "2e", 0.6582, 0.25, 0.1958], ["Sc", "2e", 0.8339, 0.25, 0.833], ["Zn", "2e", 0.5394, 0.25, 0.9027], ["Al", "2e", 0.1106, 0.25, 0.7183], ["Al", "2e", 0.7285, 0.25, 0.5299], ["Al", "2e", 0.9712, 0.25, 0.1256]], "relaxed_in": "r²SCAN", "starting_structure": "a calculated one from the Alexandria database"}, "values": {"log_moment_slope_with_log_volume": -0.32, "hydrostatic_bulk_modulus_GPa": 74.4}, "ground_state": {"method": "r²SCAN", "program": "dft", "energy_above_hull_meV_per_atom": 37, "magnetic_order": "antiferromagnetic", "kind_of_order_is_decided_in_this_method": false}, "notes_on_the_results": {"notes": ["With 2% less and more volume (steps of 0.02 in ln V), and the shape and atoms relaxed, in the same magnetic order, the pressure changes by +1.54 and −1.43 GPa, which is a bulk modulus of 74.4 GPa. Each 1% of volume changes a by 0.34%, b by 0.31% and c by 0.35%, and the angles too.", "The integral of the spin density's size, which is 0.12 μB per atom, changes by +0.66% when squeezed and by −0.63% when stretched, so d ln m/d ln V is −0.32.", "The remaining notes are on the crystal's structure and ground state.", "The magnetic order is undecided, since the lowest states are too close to rank with confidence. DFT often gives a metal weak moments that the real one lacks, so this one's may not be real."]}, "run_times": {"this_property": ["r²SCAN relaxation in a fixed cell, 7 runs (40 atoms, 120 k-points, spin-polarised): from 2.7 min (6 steps) to 5.7 min (3 steps) on 16 vCPUs, summing to 35 min."]}}